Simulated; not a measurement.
{"formula": "Cu2CdSiTeSe3", "space_group": "Cm", "property": "Bader charges", "method": {"name": "r²SCAN, with Bader's analysis of the density", "program": "our DFT code", "known_error": "In our tests on over 100 crystals, our DFT code's and VASP's mean charges of an element differed by 0.01 e in the median, and by about 0.3 e at most, in perchlorates, where our DFT code's match a calculation with all the electrons."}, "notes": ["A Bader charge is not an oxidation state: in a salt it's usually smaller, and in an alloy it also counts how the atoms share the space.", "Our own script averages the atoms' charges, and gives any maximum of the density on a bond between two like atoms of a non-metal or metalloid to those atoms.", "The values leave out spin–orbit coupling.", "The remaining notes are on the crystal's structure and ground state.", "r²SCAN puts Cu's and Ag's filled d levels too high, so such a compound's gap is typically 0.6 to 1.1 eV too narrow, and can close."], "structure": {"cell": {"a": 8.287, "b": 8.237, "c": 6.878, "beta": 126.03}, "sites": [["Cu", "4b", 0, 0.2373, 0], ["Cd", "2a", 0.4943, 0, 0.4776], ["Si", "2a", 0.9767, 0, 0.4798], ["Te", "2a", 0.3524, 0, 0.7599], ["Se", "2a", 0.8913, 0, 0.7448], ["Se", "4b", 0.3576, 0.2779, 0.2237]], "relaxed_in": "r²SCAN", "starting_structure": "a calculated one from the Open Quantum Materials Database"}, "values": {"mean_charges_e": {"Cu": 0.37, "Cd": 0.76, "Si": 1.74, "Te": -0.47, "Se": -0.92}, "mean_basin_volumes_Å3": {"Cu": 15.8, "Cd": 22.0, "Si": 11.4, "Te": 35.4, "Se": 29.8}}, "ground_state": {"method": "r²SCAN", "program": "our DFT code", "energy_above_hull_meV_per_atom": 21, "magnetic_order": "none"}, "run_times": {"this_property": ["Our DFT code, r²SCAN single point with Bader charges (8 atoms, 200 k-points): 30 s on 4 vCPUs (AMD EPYC)."]}}